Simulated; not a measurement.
{"material": "Nb₃Ga₂ on AlGaSb₂(001)", "family": "metallic compounds on III–V and II–VI semiconductors", "design": {"semiconductor": "AlGaSb2", "face": "(001)", "contact": "Nb3Ga2"}, "name": "Nb₃Ga₂ on AlGaSb₂(001)", "semiconductor": "AlGaSb2", "semiconductor_face": "(001)", "contact": "Nb3Ga2", "contact_structure": "relaxed from COD 1523839", "contact_space_group": "P4/mbm", "spin": "none, so any magnetic order is left out", "terminating_element": null, "segregated_element": null, "method": "Periodic cells of alternating semiconductor and contact, each with two interfaces and its own orientation of the contact, which takes the strain. The learned potential PET-MAD chose each cell's endings and arrangement. Our DFT code then relaxed all but the semiconductor's middle in r²SCAN (PAW, 480 eV). A barrier joins r²SCAN's Fermi level to the bulk's HSE06 band edges through the electrostatic potential in that middle, with spin–orbit coupling in the valence edge. It and the interface energy are means of the cell's two interfaces. The interface energy is against the bulk semiconductor and the strained contact, whose strain energy is the learned potential's, at the chemical potentials given, which are in the middle of any range that is left free, and against the pure element for any added atoms. That with no reservoir has each cell at the potentials that favour it least, of those that the two crystals allow with the difference between the two mixed elements held as given. A relaxation has settled once its forces are under 0.12 eV/Å and the next step promises under 0.03 eV, or once they are under 0.35 eV/Å and two steps have gained under 0.03 eV.", "check_against_measurements": {"summary": "This method failed its comparison with measurements on such contacts. Against 47 published barriers of cleanly laid contacts on III–V crystals, nearly all pure metals and two on an antimony-covered face, it was 0.30 eV off (root mean square), and 0.19 eV too low on average. The difference between two contacts on one crystal was 0.22 eV off, which is worse than the 0.17 eV of predicting none, though the difference between two semiconductors under one metal did beat that. These compounds, the ordered alloys and interface energies are unchecked. So these values are this method's, and aren't known to be a real contact's.", "properties": {}}, "notes": ["every interface is clean and at 0 K; the search lets the outer 3 to 4 Å of each crystal mix, which for a reactive metal can take up most or all of the contact, as that may be only 11 Å thick", "the search is short and can miss the lowest arrangement, and the barriers have no image lowering or band bending", "the k-mesh is shifted to leave out the zone's centre, so states at a band's very edge aren't sampled; a negative barrier means that the Fermi level lies in the band, and its size is rough", "VASP supplied the band edges' small steps from the k-mesh to the true extrema, and the spin–orbit shift", "the two mixed elements' chemical potentials differ as the energies of formation of AlSb and GaSb do, or as nearly as the contact allows", "AlGaSb₂ is an ordered crystal, which stands for the alloy with equal parts", "a parent compound's calculated gap is 0.2 to 0.4 eV too narrow, so this crystal's is probably narrower than the real alloy's"], "caution": "Some of these results are doubtful; see the notes after them.", "electron_barrier_eV": 0.65, "hole_barrier_eV": 0.2, "hse06_band_gap_eV": 0.85, "interface_energy_J_per_m2": 1.21, "interface_energy_with_no_reservoir_J_per_m2": 1.26, "values_are": "means over the cells", "cells_without_a_result": 0, "barrier_standard_error_eV": 0.11, "barrier_standard_error_is": "from the difference between a cell's two interfaces", "chemical_potentials_against_the_elements_eV": {"Al": -0.3, "Ga": -0.23, "Sb": -0.23, "Nb": -0.59}, "cells": [{"contact_face": "(001)", "contact_strains_percent": [-0.2, -0.2], "area_angstrom2": 95.0, "formula": "Al20Ga53Nb47Sb40", "electron_barrier_eV": 0.57, "hole_barrier_eV": 0.28, "interface_energy_J_per_m2": 1.12, "rough_electron_barriers_at_the_semiconductors_upper_and_lower_faces_from_the_field_in_its_middle_eV": [0.79, 0.35], "k_mesh": [4, 4, 1], "largest_force_eV_per_angstrom": 0.077, "relaxation_settled": true, "thickest_mixed_layer_angstrom": 0.7, "contact_atoms": 79, "contact_atoms_over_3.6_angstrom_from_the_semiconductors": 49, "structure_from_the_learned_potential": {"lattice_angstrom": [[4.358, 8.716, 0.0], [-8.716, 4.358, 0.0], [-0.247, 0.382, 38.51]], "species": ["Nb", "Nb", "Nb", "Nb", "Nb", "Nb", "Nb", "Nb", "Al", "Nb", "Nb", "Nb", "Ga", "Ga", "Ga", "Ga", "Ga", "Ga", "Ga", "Ga", "Al", "Al", "Al", "Al", "Sb", "Sb", "Sb", "Sb", "Sb", "Ga", "Ga", "Ga", "Ga", "Ga", "Sb", "Sb", "Sb", "Sb", "Sb", "Al", "Al", "Al", "Al", "Al", "Sb", "Sb", "Sb", "Sb", "Sb", "Ga", "Ga", "Ga", "Ga", "Ga", "Sb", "Sb", "Sb", "Sb", "Sb", "Al", "Al", "Al", "Al", "Al", "Sb", "Sb", "Sb", "Sb", "Sb", "Ga", "Ga", "Ga", "Ga", "Ga", "Sb", "Sb", "Sb", "Sb", "Sb", "Al", "Al", "Al", "Al", "Al", "Sb", "Sb", "Sb", "Sb", "Sb", "Ga", "Ga", "Sb", "Sb", "Sb", "Ga", "Ga", "Sb", "Sb", "Ga", "Ga", "Nb", "Nb", "Nb", "Nb", "Nb", "Nb", "Nb", "Nb", "Ga", "Nb", "Ga", "Ga", "Ga", "Ga", "Ga", "Nb", "Ga", "Ga", "Nb", "Nb", "Nb", "Nb", "Nb", "Nb", "Nb", "Nb", "Nb", "Nb", "Nb", "Nb", "Nb", "Nb", "Ga", "Ga", "Ga", "Ga", "Ga", "Ga", "Ga", "Ga", "Nb", "Nb", "Nb", "Nb", "Nb", "Nb", "Nb", "Nb", "Nb", "Nb", "Nb", "Nb", "Ga", "Ga", "Ga", "Ga", "Ga", "Ga", "Ga", "Ga"], "cartesian_positions_angstrom": [[-4.032, 3.916, -14.092], [-0.33, 0.389, -14.087], [-0.358, 4.052, -14.046], [0.352, 8.977, -14.041], [-2.614, 10.472, -13.987], [-2.53, 7.01, -13.984], [2.53, 6.023, -13.979], [-6.109, 6.917, -13.971], [-2.185, 2.157, -13.063], [-6.54, 4.346, -12.719], [-4.366, 8.687, -12.327], [0.002, 6.522, -12.318], [2.111, 8.252, -12.294], [-2.105, 4.784, -12.297], [-4.383, 5.869, -12.261], [-4.315, 11.507, -12.244], [-1.604, 8.781, -12.161], [1.585, 4.254, -12.151], [-0.367, 10.992, -12.153], [0.336, 2.039, -12.159], [2.3, 6.193, -10.79], [-2.288, 6.843, -10.786], [-6.444, 5.885, -10.487], [-2.249, 11.639, -10.427], [-0.109, 2.196, -9.356], [-4.227, 2.164, -9.355], [0.01, 6.534, -9.264], [-4.408, 10.857, -9.09], [-4.297, 6.582, -9.093], [-4.33, 4.269, -7.707], [-4.358, 8.717, -7.565], [-0.031, 0.094, -7.706], [-0.013, 4.33, -7.756], [0.011, 8.745, -7.759], [-6.537, 4.358, -6.152], [2.179, 4.358, -6.152], [2.179, 8.716, -6.152], [-2.179, 4.358, -6.152], [-2.179, 8.716, -6.152], [-2.179, 10.896, -4.608], [-6.537, 6.537, -4.608], [2.179, 6.537, -4.608], [-2.179, 2.179, -4.608], [-2.179, 6.537, -4.608], [-4.358, 2.179, -3.064], [-4.358, 6.537, -3.064], [-4.358, 10.896, -3.064], [0.0, 2.179, -3.064], [0.0, 6.537, -3.064], [-4.358, 4.358, -1.532], [-4.358, 8.716, -1.532], [0.0, 0.0, -1.532], [0.0, 4.358, -1.532], [0.0, 8.716, -1.532], [-6.537, 4.358, 0.0], [2.179, 4.358, 0.0], [2.179, 8.716, 0.0], [-2.179, 4.358, 0.0], [-2.179, 8.716, 0.0], [-2.179, 10.896, 1.544], [-6.537, 6.537, 1.544], [2.179, 6.537, 1.544], [-2.179, 2.179, 1.544], [-2.179, 6.537, 1.544], [-4.358, 2.179, 3.088], [-4.358, 6.537, 3.088], [-4.358, 10.896, 3.088], [0.0, 2.179, 3.088], [0.0, 6.537, 3.088], [-4.358, 4.358, 4.62], [-4.358, 8.716, 4.62], [0.0, 0.0, 4.62], [0.0, 4.358, 4.62], [0.0, 8.716, 4.62], [-6.537, 4.358, 6.152], [2.179, 4.358, 6.152], [2.179, 8.716, 6.152], [-2.179, 4.358, 6.152], [-2.179, 8.716, 6.152], [-2.159, 10.876, 7.712], [-6.513, 6.556, 7.728], [2.202, 6.515, 7.709], [-2.295, 2.191, 7.697], [-2.243, 6.542, 7.721], [-4.375, 2.633, 9.243], [-0.036, 6.41, 9.178], [-4.396, 7.056, 9.259], [-4.335, 10.348, 9.244], [-0.028, 2.124, 9.196], [0.066, 8.868, 10.037], [-4.156, 12.81, 10.378], [1.49, 4.871, 11.629], [2.159, 8.303, 11.798], [-1.973, 9.134, 11.845], [-4.406, 6.441, 11.867], [0.123, 2.528, 11.85], [-6.736, 4.553, 12.487], [-2.582, 2.737, 12.644], [-0.383, 6.86, 12.968], [-4.661, 9.072, 12.973], [0.193, 9.373, 13.881], [-6.414, 7.204, 13.891], [-0.613, 0.787, 13.892], [2.226, 6.472, 13.916], [-0.617, 4.404, 13.917], [-2.828, 7.264, 13.937], [-4.297, 4.445, 13.938], [-2.855, 10.845, 13.943], [-0.781, 11.264, 15.598], [-6.797, 4.72, 15.609], [-4.611, 11.798, 15.635], [0.281, 2.527, 15.653], [-1.869, 9.054, 15.66], [-2.421, 5.252, 15.672], [1.923, 8.54, 15.671], [-2.422, 2.539, 15.651], [1.4, 4.704, 15.676], [-4.643, 6.372, 15.702], [-0.238, 6.885, 15.718], [-4.598, 9.073, 15.729], [-2.848, 10.938, 17.412], [-0.685, 4.379, 17.436], [-6.371, 7.214, 17.448], [0.186, 9.414, 17.433], [-0.566, 0.79, 17.428], [-2.747, 7.337, 17.435], [-4.289, 4.264, 17.417], [2.261, 6.456, 17.43], [-4.607, 9.073, 19.19], [-2.428, 2.535, 19.172], [-6.788, 4.715, 19.175], [-0.25, 6.896, 19.191], [-4.596, 11.795, 19.176], [-2.428, 5.255, 19.178], [0.288, 2.527, 19.204], [-1.887, 9.074, 19.192], [-4.615, 6.348, 19.179], [1.928, 8.532, 19.178], [-0.79, 11.263, 19.198], [1.388, 4.721, 19.196], [-2.874, 10.928, 20.947], [-0.692, 4.4, 20.948], [-6.34, 7.22, 20.953], [0.194, 9.388, 20.945], [-0.583, 0.784, 20.958], [-2.768, 7.325, 20.939], [-4.277, 4.291, 20.958], [2.266, 6.467, 20.942], [-4.607, 9.076, 22.731], [-2.427, 2.539, 22.613], [-6.786, 4.715, 22.637], [-0.249, 6.895, 22.715], [-4.6, 11.775, 22.727], [-2.413, 5.286, 22.72], [0.306, 2.547, 22.7], [-1.898, 9.053, 22.685], [-4.618, 6.377, 22.734], [1.912, 8.509, 22.723], [-0.804, 11.241, 22.696], [1.401, 4.738, 22.69]]}, "structure_relaxed_in_r2scan": {"lattice_angstrom": [[4.358, 8.716, 0.0], [-8.716, 4.358, 0.0], [-0.244, 0.379, 38.494]], "species": ["Nb", "Nb", "Nb", "Nb", "Nb", "Nb", "Nb", "Nb", "Al", "Nb", "Nb", "Nb", "Ga", "Ga", "Ga", "Ga", "Ga", "Ga", "Ga", "Ga", "Al", "Al", "Al", "Al", "Sb", "Sb", "Sb", "Sb", "Sb", "Ga", "Ga", "Ga", "Ga", "Ga", "Sb", "Sb", "Sb", "Sb", "Sb", "Al", "Al", "Al", "Al", "Al", "Sb", "Sb", "Sb", "Sb", "Sb", "Ga", "Ga", "Ga", "Ga", "Ga", "Sb", "Sb", "Sb", "Sb", "Sb", "Al", "Al", "Al", "Al", "Al", "Sb", "Sb", "Sb", "Sb", "Sb", "Ga", "Ga", "Ga", "Ga", "Ga", "Sb", "Sb", "Sb", "Sb", "Sb", "Al", "Al", "Al", "Al", "Al", "Sb", "Sb", "Sb", "Sb", "Sb", "Ga", "Ga", "Sb", "Sb", "Sb", "Ga", "Ga", "Sb", "Sb", "Ga", "Ga", "Nb", "Nb", "Nb", "Nb", "Nb", "Nb", "Nb", "Nb", "Ga", "Nb", "Ga", "Ga", "Ga", "Ga", "Ga", "Nb", "Ga", "Ga", "Nb", "Nb", "Nb", "Nb", "Nb", "Nb", "Nb", "Nb", "Nb", "Nb", "Nb", "Nb", "Nb", "Nb", "Ga", "Ga", "Ga", "Ga", "Ga", "Ga", "Ga", "Ga", "Nb", "Nb", "Nb", "Nb", "Nb", "Nb", "Nb", "Nb", "Nb", "Nb", "Nb", "Nb", "Ga", "Ga", "Ga", "Ga", "Ga", "Ga", "Ga", "Ga"], "cartesian_positions_angstrom": [[-4.047, 3.912, -14.059], [-0.317, 0.398, -14.058], [-0.373, 4.043, -14.034], [0.363, 8.99, -14.033], [-2.602, 10.515, -13.991], [-2.538, 6.982, -13.997], [2.533, 6.045, -13.984], [-6.124, 6.88, -13.984], [-2.19, 2.157, -13.067], [-6.542, 4.344, -12.648], [-4.366, 8.683, -12.434], [-0.0, 6.518, -12.345], [2.118, 8.269, -12.274], [-2.116, 4.761, -12.268], [-4.386, 5.898, -12.238], [-4.313, 11.481, -12.214], [-1.608, 8.772, -12.186], [1.592, 4.257, -12.17], [-0.371, 10.965, -12.131], [0.327, 2.071, -12.134], [2.297, 6.194, -10.798], [-2.287, 6.837, -10.799], [-6.446, 5.925, -10.47], [-2.234, 11.638, -10.393], [-0.165, 2.19, -9.352], [-4.159, 2.172, -9.353], [0.012, 6.539, -9.236], [-4.406, 10.841, -9.078], [-4.292, 6.604, -9.075], [-4.339, 4.284, -7.704], [-4.357, 8.722, -7.554], [-0.022, 0.084, -7.703], [-0.001, 4.321, -7.751], [-0.001, 8.762, -7.751], [-6.537, 4.358, -6.152], [2.179, 4.358, -6.152], [2.179, 8.716, -6.152], [-2.179, 4.358, -6.152], [-2.179, 8.716, -6.152], [-2.179, 10.896, -4.608], [-6.537, 6.537, -4.608], [2.179, 6.537, -4.608], [-2.179, 2.179, -4.608], [-2.179, 6.537, -4.608], [-4.358, 2.179, -3.064], [-4.358, 6.537, -3.064], [-4.358, 10.896, -3.064], [0.0, 2.179, -3.064], [0.0, 6.537, -3.064], [-4.358, 4.358, -1.532], [-4.358, 8.716, -1.532], [0.0, 0.0, -1.532], [0.0, 4.358, -1.532], [0.0, 8.716, -1.532], [-6.537, 4.358, 0.0], [2.179, 4.358, 0.0], [2.179, 8.716, 0.0], [-2.179, 4.358, 0.0], [-2.179, 8.716, 0.0], [-2.179, 10.896, 1.544], [-6.537, 6.537, 1.544], [2.179, 6.537, 1.544], [-2.179, 2.179, 1.544], [-2.179, 6.537, 1.544], [-4.358, 2.179, 3.088], [-4.358, 6.537, 3.088], [-4.358, 10.896, 3.088], [0.0, 2.179, 3.088], [0.0, 6.537, 3.088], [-4.358, 4.358, 4.62], [-4.358, 8.716, 4.62], [0.0, 0.0, 4.62], [0.0, 4.358, 4.62], [0.0, 8.716, 4.62], [-6.537, 4.358, 6.152], [2.179, 4.358, 6.152], [2.179, 8.716, 6.152], [-2.179, 4.358, 6.152], [-2.179, 8.716, 6.152], [-2.134, 10.872, 7.712], [-6.531, 6.555, 7.73], [2.184, 6.518, 7.714], [-2.299, 2.19, 7.701], [-2.23, 6.554, 7.716], [-4.368, 2.678, 9.265], [-0.045, 6.47, 9.23], [-4.395, 7.044, 9.272], [-4.332, 10.287, 9.227], [-0.038, 2.082, 9.222], [0.107, 8.931, 10.117], [-4.115, 12.738, 10.364], [1.436, 4.894, 11.632], [2.232, 8.308, 11.818], [-1.984, 9.118, 11.873], [-4.412, 6.444, 11.892], [0.124, 2.561, 11.86], [-6.716, 4.564, 12.497], [-2.573, 2.721, 12.635], [-0.4, 6.812, 12.913], [-4.666, 9.077, 12.955], [0.212, 9.342, 13.86], [-6.416, 7.216, 13.898], [-0.586, 0.822, 13.906], [2.224, 6.458, 13.92], [-0.626, 4.381, 13.926], [-2.813, 7.252, 13.943], [-4.279, 4.432, 13.952], [-2.871, 10.85, 13.934], [-0.779, 11.253, 15.592], [-6.793, 4.716, 15.618], [-4.605, 11.794, 15.633], [0.288, 2.53, 15.682], [-1.865, 9.042, 15.659], [-2.407, 5.256, 15.681], [1.923, 8.536, 15.67], [-2.424, 2.538, 15.66], [1.406, 4.715, 15.68], [-4.644, 6.383, 15.7], [-0.228, 6.886, 15.713], [-4.598, 9.075, 15.735], [-2.853, 10.935, 17.41], [-0.679, 4.392, 17.431], [-6.361, 7.229, 17.442], [0.195, 9.407, 17.422], [-0.564, 0.785, 17.427], [-2.754, 7.332, 17.433], [-4.294, 4.269, 17.408], [2.266, 6.462, 17.431], [-4.604, 9.075, 19.189], [-2.43, 2.533, 19.163], [-6.788, 4.714, 19.141], [-0.248, 6.897, 19.181], [-4.592, 11.786, 19.179], [-2.424, 5.255, 19.179], [0.288, 2.529, 19.193], [-1.888, 9.066, 19.182], [-4.619, 6.355, 19.18], [1.925, 8.531, 19.182], [-0.79, 11.26, 19.184], [1.394, 4.73, 19.195], [-2.871, 10.923, 20.946], [-0.689, 4.406, 20.944], [-6.343, 7.222, 20.95], [0.191, 9.384, 20.942], [-0.57, 0.782, 20.935], [-2.766, 7.331, 20.945], [-4.286, 4.283, 20.932], [2.268, 6.463, 20.949], [-4.607, 9.072, 22.744], [-2.428, 2.536, 22.59], [-6.789, 4.715, 22.609], [-0.249, 6.894, 22.708], [-4.588, 11.786, 22.719], [-2.418, 5.265, 22.704], [0.298, 2.532, 22.686], [-1.899, 9.054, 22.692], [-4.628, 6.357, 22.719], [1.919, 8.523, 22.709], [-0.797, 11.258, 22.686], [1.403, 4.736, 22.694]]}}, {"contact_face": "(100)", "contact_strains_percent": [-0.2, -1.8], "area_angstrom2": 95.0, "formula": "Al20Ga50Nb43Sb45", "electron_barrier_eV": 0.73, "hole_barrier_eV": 0.11, "interface_energy_J_per_m2": 1.29, "k_mesh": [4, 4, 1], "largest_force_eV_per_angstrom": 0.049, "relaxation_settled": true, "thickest_mixed_layer_angstrom": 0.0, "contact_atoms": 73, "contact_atoms_over_3.6_angstrom_from_the_semiconductors": 42, "structure_from_the_learned_potential": {"lattice_angstrom": [[4.358, 8.716, 0.0], [-8.716, 4.358, 0.0], [2.7, -1.31, 39.074]], "species": ["Nb", "Nb", "Nb", "Nb", "Ga", "Ga", "Ga", "Ga", "Nb", "Nb", "Nb", "Nb", "Nb", "Nb", "Nb", "Nb", "Ga", "Ga", "Ga", "Sb", "Sb", "Sb", "Sb", "Sb", "Al", "Al", "Al", "Al", "Al", "Sb", "Sb", "Sb", "Sb", "Sb", "Ga", "Ga", "Ga", "Ga", "Ga", "Sb", "Sb", "Sb", "Sb", "Sb", "Al", "Al", "Al", "Al", "Al", "Sb", "Sb", "Sb", "Sb", "Sb", "Ga", "Ga", "Ga", "Ga", "Ga", "Sb", "Sb", "Sb", "Sb", "Sb", "Al", "Al", "Al", "Al", "Al", "Sb", "Sb", "Sb", "Sb", "Sb", "Ga", "Ga", "Ga", "Ga", "Ga", "Sb", "Sb", "Sb", "Sb", "Sb", "Al", "Al", "Al", "Al", "Al", "Sb", "Sb", "Sb", "Sb", "Sb", "Ga", "Ga", "Ga", "Ga", "Ga", "Sb", "Ga", "Sb", "Sb", "Sb", "Sb", "Ga", "Ga", "Nb", "Nb", "Nb", "Nb", "Nb", "Nb", "Nb", "Ga", "Ga", "Ga", "Ga", "Nb", "Nb", "Nb", "Nb", "Ga", "Ga", "Ga", "Ga", "Nb", "Nb", "Nb", "Nb", "Nb", "Nb", "Nb", "Nb", "Ga", "Ga", "Ga", "Ga", "Nb", "Nb", "Nb", "Nb", "Ga", "Ga", "Ga", "Ga", "Nb", "Nb", "Nb", "Nb", "Nb", "Nb", "Nb", "Nb", "Ga", "Ga", "Ga", "Ga"], "cartesian_positions_angstrom": [[2.014, 8.132, -16.032], [-7.778, 4.824, -16.025], [-1.27, 6.988, -16.018], [-4.526, 5.935, -16.029], [0.11, 2.918, -15.336], [-2.066, 9.453, -15.331], [-5.32, 8.379, -15.264], [-3.184, 1.936, -15.136], [-2.218, 4.468, -15.001], [-5.494, 3.354, -14.954], [1.038, 5.463, -14.891], [-4.311, 10.934, -14.872], [0.042, 8.626, -13.984], [-1.063, 0.995, -13.975], [-3.243, 7.639, -13.824], [-6.585, 6.589, -13.794], [2.32, 7.258, -13.382], [-7.538, 4.14, -13.231], [-1.006, 6.317, -13.236], [-4.268, 5.062, -13.072], [-0.34, 3.624, -12.772], [-2.066, 10.212, -12.712], [-5.586, 9.036, -12.526], [1.591, 9.166, -11.631], [-6.589, 5.781, -11.043], [-2.284, 5.71, -10.886], [2.205, 6.695, -10.594], [-2.216, 11.829, -10.496], [-2.097, 3.003, -10.448], [-4.421, 6.485, -9.38], [-0.099, 6.436, -9.285], [0.122, 2.151, -9.238], [-4.388, 2.26, -9.172], [-4.323, 10.922, -9.13], [-4.358, 4.452, -7.676], [-4.353, 8.628, -7.739], [-0.022, 0.041, -7.657], [0.034, 4.324, -7.697], [-0.02, 8.674, -7.748], [-6.537, 4.358, -6.152], [2.179, 4.358, -6.152], [2.179, 8.716, -6.152], [-2.179, 4.358, -6.152], [-2.179, 8.716, -6.152], [-2.179, 10.896, -4.608], [-6.537, 6.537, -4.608], [2.179, 6.537, -4.608], [-2.179, 2.179, -4.608], [-2.179, 6.537, -4.608], [-4.358, 2.179, -3.064], [-4.358, 6.537, -3.064], [-4.358, 10.896, -3.064], [0.0, 2.179, -3.064], [0.0, 6.537, -3.064], [-4.358, 4.358, -1.532], [-4.358, 8.716, -1.532], [0.0, 0.0, -1.532], [0.0, 4.358, -1.532], [0.0, 8.716, -1.532], [-6.537, 4.358, 0.0], [2.179, 4.358, 0.0], [2.179, 8.716, 0.0], [-2.179, 4.358, 0.0], [-2.179, 8.716, 0.0], [-2.179, 10.896, 1.544], [-6.537, 6.537, 1.544], [2.179, 6.537, 1.544], [-2.179, 2.179, 1.544], [-2.179, 6.537, 1.544], [-4.358, 2.179, 3.088], [-4.358, 6.537, 3.088], [-4.358, 10.896, 3.088], [0.0, 2.179, 3.088], [0.0, 6.537, 3.088], [-4.358, 4.358, 4.62], [-4.358, 8.716, 4.62], [0.0, 0.0, 4.62], [0.0, 4.358, 4.62], [0.0, 8.716, 4.62], [-6.537, 4.358, 6.152], [2.179, 4.358, 6.152], [2.179, 8.716, 6.152], [-2.179, 4.358, 6.152], [-2.179, 8.716, 6.152], [-2.218, 10.903, 7.703], [-6.456, 6.525, 7.72], [2.17, 6.506, 7.695], [-2.176, 2.214, 7.634], [-2.194, 6.531, 7.749], [0.006, 2.268, 9.118], [-4.341, 2.225, 9.152], [0.011, 6.412, 9.265], [-4.391, 10.868, 9.288], [-4.339, 6.497, 9.42], [3.335, 8.808, 10.227], [0.832, 8.693, 10.299], [-4.634, 8.738, 10.984], [-4.319, 4.192, 11.003], [0.054, 4.262, 10.991], [-2.412, 9.19, 12.442], [0.466, 9.276, 12.663], [-6.086, 6.823, 12.699], [-0.808, 1.258, 12.756], [-2.192, 5.4, 12.93], [1.356, 6.494, 13.039], [-5.532, 3.879, 13.277], [-3.604, 11.59, 13.435], [0.198, 3.95, 13.677], [-5.136, 9.445, 13.809], [-3.071, 2.933, 13.916], [-0.819, 7.071, 14.812], [-7.42, 5.012, 14.899], [-4.166, 6.068, 14.909], [2.474, 8.262, 14.936], [-0.14, 9.773, 15.095], [-2.98, 8.804, 15.1], [-6.463, 7.634, 15.22], [-0.98, 2.187, 15.28], [-1.832, 4.62, 15.939], [1.453, 5.707, 15.976], [-5.088, 3.552, 15.996], [-4.041, 11.162, 16.09], [-5.921, 5.969, 16.921], [-0.443, 0.537, 16.954], [-2.606, 7.062, 16.864], [0.611, 8.143, 16.867], [-2.778, 1.921, 17.235], [-1.66, 9.572, 17.342], [0.532, 3.054, 17.3], [-4.887, 8.485, 17.207], [-3.846, 5.258, 18.314], [-7.108, 4.134, 18.336], [-0.56, 6.302, 18.302], [2.682, 7.43, 18.321], [-4.806, 2.745, 18.635], [-3.757, 10.337, 18.663], [-1.583, 3.804, 18.601], [1.758, 4.915, 18.62], [-6.172, 6.806, 19.504], [-0.744, 1.362, 19.518], [-2.904, 7.883, 19.51], [0.35, 8.973, 19.495], [-5.363, 4.351, 20.41], [-4.281, 11.974, 20.405], [-2.083, 5.418, 20.387], [1.181, 6.518, 20.406], [-3.078, 2.933, 20.717], [-1.992, 10.563, 20.713], [0.199, 4.008, 20.687], [-5.244, 9.466, 20.73], [-4.147, 6.219, 21.737], [-7.457, 5.124, 21.749], [-0.91, 7.292, 21.73], [2.378, 8.4, 21.752], [0.067, 9.813, 22.094], [-3.181, 8.743, 22.149], [-1.02, 2.185, 22.1], [-6.452, 7.637, 22.089]]}, "structure_relaxed_in_r2scan": {"lattice_angstrom": [[4.358, 8.716, 0.0], [-8.716, 4.358, 0.0], [2.696, -1.288, 39.073]], "species": ["Nb", "Nb", "Nb", "Nb", "Ga", "Ga", "Ga", "Ga", "Nb", "Nb", "Nb", "Nb", "Nb", "Nb", "Nb", "Nb", "Ga", "Ga", "Ga", "Sb", "Sb", "Sb", "Sb", "Sb", "Al", "Al", "Al", "Al", "Al", "Sb", "Sb", "Sb", "Sb", "Sb", "Ga", "Ga", "Ga", "Ga", "Ga", "Sb", "Sb", "Sb", "Sb", "Sb", "Al", "Al", "Al", "Al", "Al", "Sb", "Sb", "Sb", "Sb", "Sb", "Ga", "Ga", "Ga", "Ga", "Ga", "Sb", "Sb", "Sb", "Sb", "Sb", "Al", "Al", "Al", "Al", "Al", "Sb", "Sb", "Sb", "Sb", "Sb", "Ga", "Ga", "Ga", "Ga", "Ga", "Sb", "Sb", "Sb", "Sb", "Sb", "Al", "Al", "Al", "Al", "Al", "Sb", "Sb", "Sb", "Sb", "Sb", "Ga", "Ga", "Ga", "Ga", "Ga", "Sb", "Ga", "Sb", "Sb", "Sb", "Sb", "Ga", "Ga", "Nb", "Nb", "Nb", "Nb", "Nb", "Nb", "Nb", "Ga", "Ga", "Ga", "Ga", "Nb", "Nb", "Nb", "Nb", "Ga", "Ga", "Ga", "Ga", "Nb", "Nb", "Nb", "Nb", "Nb", "Nb", "Nb", "Nb", "Ga", "Ga", "Ga", "Ga", "Nb", "Nb", "Nb", "Nb", "Ga", "Ga", "Ga", "Ga", "Nb", "Nb", "Nb", "Nb", "Nb", "Nb", "Nb", "Nb", "Ga", "Ga", "Ga", "Ga"], "cartesian_positions_angstrom": [[2.023, 8.086, -16.054], [-7.758, 4.78, -16.047], [-1.259, 6.953, -16.025], [-4.502, 5.903, -16.051], [0.12, 2.886, -15.352], [-2.05, 9.43, -15.343], [-5.325, 8.342, -15.264], [-3.179, 1.884, -15.171], [-2.215, 4.432, -15.016], [-5.488, 3.342, -14.969], [1.053, 5.441, -14.906], [-4.307, 10.917, -14.884], [0.041, 8.609, -13.955], [-1.049, 0.961, -13.99], [-3.223, 7.63, -13.831], [-6.607, 6.572, -13.762], [2.317, 7.241, -13.394], [-7.542, 4.123, -13.22], [-0.991, 6.281, -13.243], [-4.254, 5.089, -13.123], [-0.389, 3.597, -12.806], [-2.052, 10.225, -12.738], [-5.605, 9.05, -12.559], [1.617, 9.142, -11.643], [-6.627, 5.804, -11.038], [-2.243, 5.76, -10.81], [2.227, 6.701, -10.571], [-2.248, 11.833, -10.499], [-2.135, 3.068, -10.435], [-4.444, 6.509, -9.386], [-0.081, 6.458, -9.261], [0.091, 2.162, -9.245], [-4.4, 2.277, -9.182], [-4.319, 10.918, -9.103], [-4.356, 4.469, -7.665], [-4.358, 8.633, -7.719], [-0.027, 0.056, -7.642], [0.035, 4.323, -7.678], [-0.01, 8.702, -7.729], [-6.537, 4.358, -6.152], [2.179, 4.358, -6.152], [2.179, 8.716, -6.152], [-2.179, 4.358, -6.152], [-2.179, 8.716, -6.152], [-2.179, 10.896, -4.608], [-6.537, 6.537, -4.608], [2.179, 6.537, -4.608], [-2.179, 2.179, -4.608], [-2.179, 6.537, -4.608], [-4.358, 2.179, -3.064], [-4.358, 6.537, -3.064], [-4.358, 10.896, -3.064], [0.0, 2.179, -3.064], [0.0, 6.537, -3.064], [-4.358, 4.358, -1.532], [-4.358, 8.716, -1.532], [0.0, 0.0, -1.532], [0.0, 4.358, -1.532], [0.0, 8.716, -1.532], [-6.537, 4.358, 0.0], [2.179, 4.358, 0.0], [2.179, 8.716, 0.0], [-2.179, 4.358, 0.0], [-2.179, 8.716, 0.0], [-2.179, 10.896, 1.544], [-6.537, 6.537, 1.544], [2.179, 6.537, 1.544], [-2.179, 2.179, 1.544], [-2.179, 6.537, 1.544], [-4.358, 2.179, 3.088], [-4.358, 6.537, 3.088], [-4.358, 10.896, 3.088], [0.0, 2.179, 3.088], [0.0, 6.537, 3.088], [-4.358, 4.358, 4.62], [-4.358, 8.716, 4.62], [0.0, 0.0, 4.62], [0.0, 4.358, 4.62], [0.0, 8.716, 4.62], [-6.537, 4.358, 6.152], [2.179, 4.358, 6.152], [2.179, 8.716, 6.152], [-2.179, 4.358, 6.152], [-2.179, 8.716, 6.152], [-2.217, 10.903, 7.689], [-6.48, 6.527, 7.713], [2.165, 6.506, 7.705], [-2.193, 2.219, 7.632], [-2.206, 6.534, 7.751], [-0.015, 2.289, 9.136], [-4.359, 2.218, 9.168], [-0.008, 6.442, 9.29], [-4.371, 10.906, 9.287], [-4.37, 6.556, 9.421], [3.317, 8.825, 10.216], [0.825, 8.721, 10.356], [-4.713, 8.828, 10.977], [-4.523, 4.244, 10.906], [0.056, 4.289, 10.98], [-2.446, 9.196, 12.356], [0.449, 9.185, 12.745], [-6.066, 6.799, 12.719], [-0.813, 1.233, 12.765], [-2.18, 5.361, 12.957], [1.372, 6.434, 13.044], [-5.494, 3.955, 13.242], [-3.462, 11.546, 13.474], [0.225, 3.894, 13.65], [-5.094, 9.384, 13.787], [-3.076, 2.879, 13.942], [-0.792, 7.01, 14.867], [-7.404, 5.023, 14.876], [-4.158, 6.055, 14.903], [2.506, 8.199, 14.936], [-0.193, 9.737, 15.11], [-2.936, 8.752, 15.074], [-6.448, 7.616, 15.234], [-0.963, 2.155, 15.285], [-1.828, 4.593, 15.939], [1.449, 5.692, 15.984], [-5.07, 3.525, 15.981], [-4.045, 11.108, 16.07], [-5.918, 5.935, 16.927], [-0.411, 0.504, 16.951], [-2.619, 7.036, 16.888], [0.632, 8.133, 16.882], [-2.756, 1.895, 17.228], [-1.652, 9.526, 17.346], [0.536, 3.036, 17.306], [-4.887, 8.447, 17.231], [-3.842, 5.221, 18.312], [-7.089, 4.097, 18.325], [-0.557, 6.277, 18.277], [2.694, 7.413, 18.314], [-4.804, 2.71, 18.621], [-3.745, 10.313, 18.652], [-1.581, 3.78, 18.595], [1.765, 4.9, 18.614], [-6.166, 6.79, 19.496], [-0.736, 1.34, 19.503], [-2.894, 7.86, 19.512], [0.357, 8.955, 19.49], [-5.36, 4.332, 20.405], [-4.267, 11.956, 20.399], [-2.074, 5.399, 20.385], [1.18, 6.501, 20.404], [-3.082, 2.92, 20.722], [-1.986, 10.542, 20.716], [0.206, 3.993, 20.69], [-5.241, 9.465, 20.735], [-4.145, 6.21, 21.716], [-7.456, 5.119, 21.733], [-0.909, 7.286, 21.72], [2.385, 8.385, 21.735], [0.075, 9.793, 22.074], [-3.176, 8.722, 22.131], [-1.016, 2.161, 22.075], [-6.442, 7.625, 22.069]]}}], "notes_on_the_results": {"notes": ["the search could add or remove atoms at the chemical potentials given, as if from a reservoir, and the interface energy includes what that gained; had the two crystals been their only source, with pure elements left over or the alloy's proportions shifted, the same cells would give 1.26 J/m², or less if those elements reacted in turn", "along (001) this ordered alloy is a stack of pure planes, and the search tried only three of each face's four endings, so which parent compound's layer meets the contact, and a surplus of up to a plane, may come from that limit or from only a slight preference"]}, "run_times": ["structure search with the learned potential PET-MAD, 2 runs (158 to 160 atoms): 1,214 to 1,226 s each on 16 vCPUs (AMD EPYC).", "r²SCAN relaxation in our DFT code, 2 runs (158 to 160 atoms): 191 to 788 s each on 16 vCPUs (AMD EPYC, Intel Xeon).", "r²SCAN single point in our DFT code (160 atoms): 427 s on 60 vCPUs (AMD EPYC).", "r²SCAN single point in our DFT code (158 atoms): 303 s on 60 vCPUs (Intel Xeon)."]}